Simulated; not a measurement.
{"formula": "HgAsP", "space_group": "P3m1", "property": "point defect", "of": {"defect": "P vacancy"}, "method": {"name": "r²SCAN+rVV10 supercell at one k-point, searched from several starting structures in PBEsol, corrected for its size, and set against HSE06's band edges", "program": "VASP 6.6.1, with our DFT code for the band edges and the permittivity, and pydefect 0.10.1 for the correction"}, "notes": ["Charges from +3 to −3 were calculated, in a supercell of 54 atoms whose images lie 10.2 Å apart. There, at one mean-value k-point, away from Γ, VASP relaxed 19 defect structures with PBEsol, and then, with r²SCAN+rVV10, the best at each charge that the defect held. A relaxation stops, often at its first step in the second functional, once it is predicted to gain under 4 meV more in the first or 8 meV in the second, and that gain is counted. One that runs out of steps may have up to 50 meV left. The size correction (after Kumagai and Oba) uses a static permittivity taken as 10.8 to 15.3 by axis. In our DFT code's perturbation theory with r²SCAN a polar vibration is too near zero in frequency to fix the permittivity, and that vibration is taken as real and very soft.", "Each charge's spin was chosen at a k-point that splits degenerate levels, and in PBEsol unless another came close there, so a higher one may be the true one.", "The remaining notes are on the crystal's structure and ground state.", "Without spin–orbit coupling, a narrow gap in r²SCAN+rVV10 of a compound of Sb, Te, Hg or Tl can be too wide as well as too narrow."], "caution": "Some of these results are doubtful; see the notes after them.", "values": {"stable_charges": null, "transition_levels": null, "formation_energy_with_fermi_level_at_valence_band_top_eV": null, "formation_energy_with_fermi_level_in_mid_gap_eV": null}, "structure": {"cell": {"a": 3.414, "c": 7.417}, "sites": [["Hg", "1a", 0, 0, 0], ["As", "1b", "1/3", "2/3", 0.4239], ["P", "1c", "2/3", "1/3", 0.6001]], "relaxed_in": "r²SCAN+rVV10", "starting_structure": "a calculated one from the Alexandria database"}, "ground_state": {"method": "r²SCAN+rVV10", "program": "our DFT code", "energy_above_hull_meV_per_atom": 66, "magnetic_order": "none"}, "notes_on_the_results": {"notes": ["The band edges are HSE06's, by our DFT code, 0.7 eV apart. Aligned by the mean electrostatic potential, HSE06's valence-band top lies 0.14 eV below r²SCAN+rVV10's, and its conduction-band bottom 0.06 eV above r²SCAN+rVV10's, whose gap is 0.51 eV with the supercell's settings. These values leave out spin–orbit coupling, which narrows the ground state's gap by 0.10 eV. Unless it is said below, a deep level stays put while those edges move, so its depth changes by that edge's shift.", "The defect's levels aren't settled, since at a charge of +3, +1 and −1 the whole cell rearranged. Started from the same rearrangement, the perfect supercell falls by 0.19 eV in PBEsol, so at the search's rough settings the crystal itself isn't stable.", "The study goes on without counting those runs of the defect, so none of the numbers below is settled. That leaves no calculated state at a charge of +3 and +1, though one there may be stable. It may lie far lower, so any formation energy below may be far too high, and any charge beyond those that were calculated is a guess. Started from the distortion around one of the defect's states, the perfect supercell falls by 0.15 eV in PBEsol, and each state's energy may hold a gain of that kind. As the Fermi level rises through the gap, the defect's charge goes from 0 to −1. (0/−1) lies 0.62 eV above the valence-band top and 0.10 eV below the conduction-band bottom.", "At a charge of 0, with one unpaired electron and 59% of the atoms' spin on two As, its 3 nearest As (at first 2.36 Å away) move by up to 0.2 Å outwards and 0.1 Å inwards. At a charge of −1, its 3 nearest As (at first 2.36 Å away) move by up to 0.4 Å outwards and 0.2 Å inwards.", "Formation energy, not settled: 1.38 eV with the Fermi level in mid-gap (1.38 eV at the valence-band top and 1.28 eV at the conduction-band bottom), under the conditions of growth that favour the defect most, with a chemical potential, counted from the element at 0 K, of 0.00 eV for P, in equilibrium with elemental P. These energies put the crystal 66 meV per atom above its competing phases of other formulas, so it is taken as level with them, which narrows the chemical potentials' range or fixes them.", "At a charge of +3, +1, −1, −2 and −3 at least one starting structure didn't settle, or rearranged the whole cell, and is left out. The spin isn't settled, since with two unpaired electrons the charge of −1 lies only about 0.05 eV higher than with none.", "These further numbers aren't settled. States at a charge of +3, +1 and −1 aren't counted, since the whole cell rearranged. If they are counted, then by r²SCAN+rVV10's own states, at +3, +1, 0, −1, −2 and −3, (+3/0) lies 0.31 eV above the valence-band top, the uncounted state at a charge of +1 misses being stable by 0.15 eV and the uncounted state at a charge of −1 misses being stable by 0.24 eV. A rearranged cell's energy may include the 0.19 eV that the perfect supercell gains too."], "on_the_method": {"known_error": "This sort of defect wasn't checked systematically, but donors' levels deeper than 0.1 eV were 0.4 eV from measured ones on average, and anion vacancies' 0.6 eV; formation energies were 0.5 eV off for Schottky and Frenkel pairs, nearly all in halides, and a like calculation of neutral oxygen vacancies was 0.8 eV off."}}, "run_times": {"this_property": ["Our DFT code, r²SCAN single point, 2 runs (3 atoms): 5 s (144 k-points) and 7 s (605 k-points) on 4 vCPUs (AMD EPYC).", "Our DFT code, r²SCAN single point with band energies, 2 runs (3 atoms, 405 k-points): 7 s (bands at 45 k-points) and 18 s (bands at 213 k-points) on 4 vCPUs (AMD EPYC).", "Our DFT code, HSE06 single point with band energies (3 atoms, 243 k-points, bands at 5 k-points): 56 s on 16 vCPUs (AMD EPYC).", "Our DFT code, r²SCAN single point with band energies (3 atoms, 243 k-points, bands at 4 k-points): 6 s on 4 vCPUs (AMD EPYC).", "Our DFT code, r²SCAN DFPT Γ-point phonons, permittivity and Born charges with their ground state (3 atoms, 405 k-points, 1,944-point k-mesh for the density and further k-points of its own for the field's response): 2.0 min on 4 vCPUs (AMD EPYC).", "pydefect, finite-size charge corrections, 26 runs: 2 to 4 s each on 4 vCPUs, summing to 62 s.", "Its runs, timed or not, include those on the perfect crystal, and any on an element, but not those behind its hull of competing phases."]}}